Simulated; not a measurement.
{"formula": "Ca5AgZn4", "space_group": "P4/mmm", "property": "relaxed structure and formation energy", "method": {"name": "r²SCAN", "program": "dft", "known_error": "On alloys and other crystals with few anions or none in our tests, it missed measured formation enthalpies by 0.05 eV per atom and volumes by 1.5% on average. Its competing phases and elements may have used any of our builds. Put on one zero, their energies agreed within 0.13 meV per atom in nine of ten, but about one magnetic run in fifty ended in another state."}, "notes": ["A learned potential took the relaxation's first steps, and DFT finished it. No distortion of lower symmetry was looked for, except any that an order of spins or orbitals brings, so the crystal may be unstable against one.", "The hull is built from a list of measured and predicted phases of these elements, in the same method. Most of those were relaxed by a learned potential and then loosely by DFT, which in a few left the potential's cell as it was.", "In our tests the cohesive energies of 22 transition metals missed by 0.4 eV per atom on average, and a compound carries its elements' errors in proportion.", "The states at the Fermi level are averaged over about 0.1 eV.", "A label such as Ca1 counts that element's sites, in the structure's order.", "The formation energy is relative to fcc Ca, fcc Ag and hcp Zn.", "Our list of phases has no other structure of this formula, so none was compared."], "values": {"formation_energy_eV_per_atom": -0.236, "energy_above_hull_meV_per_atom": 30, "cohesive_energy_eV_per_atom": 2.15, "band_gap_eV": 0.0, "states_at_fermi_level_per_eV_per_atom": 0.64, "unenhanced_sommerfeld_coefficient_mJ_per_K2_per_mol_of_atoms": 1.5, "density_g_per_cm3": 3.86, "volume_Å3_per_atom": 24.52, "magnetic_order": "none", "dimensions_of_bonding": 3, "is_polar": false, "nearest_neighbours_Å": {"Ca–Zn": 3.16, "Ca–Ag": 3.2}, "neighbours": {"Ca1": "8 Zn at 3.16 Å and 6 Ca (2 at 3.64 and 4 at 3.66 Å)", "Ca2": "8 Zn at 3.16 Å and 6 Ca (2 at 3.64 and 4 at 3.66 Å)", "Ca3": "4 Zn at 3.17 Å, 4 Ag at 3.20 Å and 6 Ca (1 at 3.64, 4 at 3.66 and 1 at 3.76 Å)", "Ag": "8 Ca at 3.20 Å and 4 Ag at 3.66 Å", "Zn1": "8 Ca at 3.16 Å", "Zn2": "8 Ca (4 at 3.16 and 4 at 3.17 Å)"}, "shortest_distances_of_other_pairs_Å": {"Zn–Zn": 3.63, "Ag–Zn": 3.71}, "lowest_mixture_of_other_formulas": [{"formula": "CaZn", "space_group": "Pnma", "share_of_atoms": 0.533, "formation_energy_eV_per_atom": -0.252, "structure_is_by_analogy": true}, {"formula": "Ca5Ag3", "space_group": "I4/mcm", "share_of_atoms": 0.267, "formation_energy_eV_per_atom": -0.257, "structure_is_from": "the Materials Project"}, {"formula": "CaZn2", "space_group": "Imma", "share_of_atoms": 0.2, "formation_energy_eV_per_atom": -0.318, "structure_is_from": "the Materials Project"}], "energy_above_that_mixture_meV_per_atom": 30}, "structure": {"cell": {"a": 3.658, "c": 18.327}, "sites": [["Ca", "1a", 0, 0, 0], ["Ca", "2g", 0, 0, 0.1987], ["Ca", "2g", 0, 0, 0.3975], ["Ag", "1d", 0.5, 0.5, 0.5], ["Zn", "2h", 0.5, 0.5, 0.0995], ["Zn", "2h", 0.5, 0.5, 0.2975]], "relaxed_in": "r²SCAN", "before_relaxation": {"source": "a calculated one from the Alexandria database", "space_group": "P4/mmm", "cell": {"a": 3.64, "c": 18.847}, "sites": [["Ca", "1a", 0, 0, 0], ["Ca", "2g", 0, 0, 0.1991], ["Ca", "2g", 0, 0, 0.3975], ["Ag", "1d", 0.5, 0.5, 0.5], ["Zn", "2h", 0.5, 0.5, 0.0997], ["Zn", "2h", 0.5, 0.5, 0.2986]]}}, "notes_on_the_results": {"notes": ["The relaxed crystal is itself among the listed phases, one from Alexandria.", "No lower state came from starting with parallel or opposed spins."]}, "run_times": {"relaxation_and_ground_state": ["The learned potential PET-MAD, first guess at the structure, which DFT may not use (10 atoms): 12 s on 4 vCPUs (AMD EPYC).", "r²SCAN single point, 11 runs: from 8 s (10 atoms, 128 k-points, light settings) to 26 s (20 atoms, 64 k-points, spin-polarised, light settings) on 4 vCPUs (AMD EPYC), summing to 3.2 min.", "r²SCAN single point (20 atoms, 81 k-points, spin-polarised, light settings): 16 s on 16 vCPUs (AMD EPYC).", "r²SCAN relaxation (10 atoms, 144 k-points, 5 steps): 24 s on 4 vCPUs (AMD EPYC).", "r²SCAN relaxation (10 atoms, 392 k-points, 4 steps): 13 s on 16 vCPUs (AMD EPYC).", "r²SCAN single point with band energies (10 atoms, 256 k-points, bands at 124 k-points): 10 s on 16 vCPUs (AMD EPYC).", "Together these used 26 vCPU-minutes."]}}